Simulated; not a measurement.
{"formula": "RbCaCdCl5", "space_group": "C2/c", "property": "electric field gradients and quadrupole couplings", "method": {"name": "r²SCAN+rVV10", "program": "dft", "known_error": "In our tests on 74 crystals, 83 quadrupole couplings of various elements lay typically 10% from the measured ones, and within 25% four times in five, though small ones can be far off."}, "notes": ["The gradients are for atoms at rest. Vzz is the tensor's principal value of largest size. A coupling is the size of eQVzz/h, for the isotope's tabulated quadrupole moment Q (Stone, IAEA, INDC(NDS)-0833, 2021). A site's number counts its element's sites in the structure's order.", "The remaining notes are on the crystal's structure and ground state.", "The gap of a halide in r²SCAN+rVV10 is typically 25 to 35% too narrow, by our tests."], "caution": "Some of these results are doubtful; see the notes after them.", "values": {"sites": {"Rb": {"Vzz_1e21_V_per_m2": 4.22, "asymmetry": 0.22, "isotope": "87Rb", "quadrupole_coupling_size_MHz": 13.6, "highest_NQR_line_MHz": 6.86}, "Ca": {"Vzz_1e21_V_per_m2": -2.63, "asymmetry": 0.12, "isotope": "43Ca", "quadrupole_coupling_size_MHz": 2.6, "highest_NQR_line_MHz": 0.555}, "Cd": {"Vzz_1e21_V_per_m2": -4.33, "asymmetry": 0.98}, "Cl1": {"Vzz_1e21_V_per_m2": 2.75, "asymmetry": 0.69, "Vzz_axis": "at 24° to its shortest bond (to Ca)", "isotope": "35Cl", "quadrupole_coupling_size_MHz": 5.43, "highest_NQR_line_MHz": 2.92}, "Cl2": {"Vzz_1e21_V_per_m2": 9.52, "asymmetry": 0.2, "Vzz_axis": "towards a neighbouring Cd", "isotope": "35Cl", "quadrupole_coupling_size_MHz": 18.8, "highest_NQR_line_MHz": 9.46}, "Cl3": {"Vzz_1e21_V_per_m2": 9.52, "asymmetry": 0.15, "Vzz_axis": "towards a neighbouring Cd", "isotope": "35Cl", "quadrupole_coupling_size_MHz": 18.8, "highest_NQR_line_MHz": 9.44}}}, "structure": {"cell": {"a": 8.875, "b": 12.19, "c": 9.742, "beta": 111.35}, "sites": [["Rb", "4e", 0, 0.3446, 0.25], ["Ca", "4a", 0, 0, 0], ["Cd", "4e", 0, 0.6825, 0.25], ["Cl", "4e", 0, 0.0818, 0.25], ["Cl", "8f", 0.118, 0.2052, 0.6043], ["Cl", "8f", 0.1836, 0.4356, 0.9496]], "relaxed_in": "r²SCAN+rVV10", "starting_structure": "a calculated one from the Alexandria database"}, "ground_state": {"method": "r²SCAN+rVV10", "program": "dft", "energy_above_hull_meV_per_atom": 60, "magnetic_order": "none"}, "notes_on_the_results": {"notes": ["By Löwdin's projections, Cl1's p orbital along the axis of Vzz holds 1.82 electrons, and the two across it 1.89 each on average; Cl2's p orbital along the axis of Vzz holds 1.81 electrons, and the two across it 1.93 each on average; Cl3's p orbital along the axis of Vzz holds 1.80 electrons, and the two across it 1.93 each on average. These counts move charge from anions to cations, so they compare only between sites with like neighbours, and to about 0.03 electron. In our tests an imbalance of under 0.2 electron followed the gradient poorly.", "Where the asymmetry is near 1, Vzz's sign and axis say little."]}, "run_times": {"this_property": ["r²SCAN+rVV10 single point with electric field gradients (16 atoms, 84 k-points): 6 s on 16 vCPUs (AMD EPYC).", "r²SCAN+rVV10 single point (16 atoms, 84 k-points): 9 s on 16 vCPUs (AMD EPYC).", "Together these used 4.0 vCPU-minutes."]}}